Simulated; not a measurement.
{"formula": "Hf2ZrIn", "space_group": "I4/mmm", "property": "relaxed structure and formation energy", "method": {"name": "r²SCAN", "program": "dft", "known_error": "On alloys and other crystals with few anions or none in our tests, it missed measured formation enthalpies by 0.05 eV per atom and volumes by 1.5% on average. Its competing phases and elements may have used any of our builds. Put on one zero, their energies agreed within 0.13 meV per atom in nine of ten, but about one magnetic run in fifty ended in another state."}, "notes": ["A learned potential took the relaxation's first steps, and DFT finished it. No distortion of lower symmetry was looked for, except any that an order of spins or orbitals brings, so the crystal may be unstable against one.", "The values with spin–orbit coupling rest on a further run, with no atom moved. All the others leave it out.", "The hull is built from a list of measured and predicted phases of these elements, in the same method. Most of those were relaxed by a learned potential and then loosely by DFT, which in a few left the potential's cell as it was.", "In our tests the cohesive energies of 22 transition metals missed by 0.4 eV per atom on average, and a compound carries its elements' errors in proportion.", "The states at the Fermi level are averaged over about 0.1 eV.", "The formation energy is relative to hcp Hf, ω-Zr (lower in r²SCAN than its usual form) and tetragonal In."], "caution": "Some of these results are doubtful; see the notes after them.", "values": {"formation_energy_eV_per_atom": -0.208, "energy_above_hull_meV_per_atom": 16, "cohesive_energy_eV_per_atom": 5.41, "band_gap_eV": 0.0, "states_at_fermi_level_per_eV_per_atom": 0.87, "unenhanced_sommerfeld_coefficient_mJ_per_K2_per_mol_of_atoms": 2.05, "density_g_per_cm3": 10.6, "volume_Å3_per_atom": 22.04, "magnetic_order": "none", "formation_energy_with_spin_orbit_eV_per_atom": -0.208, "band_gap_with_spin_orbit_eV": 0.0, "states_at_fermi_level_with_spin_orbit_per_eV_per_atom": 0.9, "dimensions_of_bonding": 3, "is_polar": false, "nearest_neighbours_Å": {"Hf–Hf": 3.06, "Zr–In": 3.06}, "neighbours": {"Hf": "4 Hf at 3.06 Å, 4 Zr at 3.20 Å and 4 In at 3.20 Å [cuboctahedron]", "Zr": "4 In at 3.06 Å and 8 Hf at 3.20 Å [cuboctahedron]", "In": "4 Zr at 3.06 Å and 8 Hf at 3.20 Å [cuboctahedron]"}, "lowest_mixture_of_other_formulas": [{"formula": "Hf3In", "space_group": "I4/mmm", "share_of_atoms": 0.4, "formation_energy_eV_per_atom": -0.185, "structure_is_by_analogy": true}, {"formula": "Zr5In3", "space_group": "I4/mcm", "share_of_atoms": 0.4, "formation_energy_eV_per_atom": -0.375, "structure_is_by_analogy": true}, {"formula": "Hf", "share_of_atoms": 0.2}], "energy_above_that_mixture_meV_per_atom": 16}, "structure": {"cell": {"a": 4.326, "c": 9.425}, "sites": [["Hf", "4d", 0, 0.5, 0.25], ["Zr", "2a", 0, 0, 0], ["In", "2b", 0, 0, 0.5]], "relaxed_in": "r²SCAN", "before_relaxation": {"source": "a calculated one from the Alexandria database", "space_group": "I4/mmm", "cell": {"a": 4.34, "c": 9.418}, "sites": [["Hf", "4d", 0, 0.5, 0.25], ["Zr", "2a", 0, 0, 0], ["In", "2b", 0, 0, 0.5]]}}, "notes_on_the_results": {"notes": ["Another structure of this formula, one from OQMD in space group P4/mmm, lies 9 meV per atom below the crystal. That structure has a formation energy of −0.218 eV per atom and 21.7 Å³ per atom, and is listed with 4 atoms in its primitive cell. On its own mesh of k-points, that structure's gap is zero in r²SCAN.", "No lower state came from starting with parallel or opposed spins."]}, "run_times": {"relaxation_and_ground_state": ["The learned potential PET-MAD, first guess at the structure, which DFT may not use (4 atoms): 8 s on 4 vCPUs (AMD EPYC).", "r²SCAN single point, 17 runs: from 7 s (4 atoms, 400 k-points, light settings) to 25 s (8 atoms, 216 k-points, spin-polarised, light settings) on 4 vCPUs (AMD EPYC), summing to 3.5 min.", "r²SCAN single point (8 atoms, 256 k-points, spin-polarised, light settings): 11 s on 16 vCPUs (AMD EPYC).", "r²SCAN relaxation (4 atoms, 432 k-points, 5 steps): 13 s on 4 vCPUs (AMD EPYC).", "r²SCAN relaxation (4 atoms, 3,087 k-points, 4 steps): 14 s on 16 vCPUs (AMD EPYC).", "r²SCAN single point with band energies (4 atoms, 600 k-points, bands at 210 k-points): 15 s on 4 vCPUs (AMD EPYC).", "r²SCAN single point with density of states (4 atoms, 1,728 k-points): 18 s on 4 vCPUs (AMD EPYC).", "r²SCAN+SOC single point with density of states (4 atoms, 1,728 k-points): 13 s on 16 vCPUs (AMD EPYC).", "Together these used 28 vCPU-minutes."]}}